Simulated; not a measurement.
{"formula": "YCo3O6", "space_group": "C2/m", "property": "spin–orbit splittings at the band edges", "method": {"name": "r²SCAN with spin–orbit coupling", "program": "dft", "known_error": "In our tests on 11 semiconductors with no atom heavier than tellurium, r²SCAN's split-off energies were typically 5% under the measured ones (in Carrier and Wei, arXiv:cond-mat/0403409), while its gaps are usually too narrow, and its spin splittings have had only one test against measurement (Sakano et al., arXiv:1205.3005)."}, "notes": ["The bands, and so the gap, were made self-consistent with spin–orbit coupling, with no atom moved.", "The crystal has an inversion, which with time reversal keeps every level twofold, so no band's spins are split.", "Coordinates of k are in the reciprocal axes of the conventional cell.", "The remaining notes are on the crystal's structure and ground state.", "In a compound of low-spin Fe, Co or Ni without moments, the gap in r²SCAN+U can be too wide as well as too narrow."], "values": {"r²SCAN_gap_without_the_coupling_eV": 1.87, "r²SCAN_gap_with_the_coupling_eV": 1.86, "valence_top_at": "near k = (0.17, 0.56, 0.38)", "conduction_bottom_at": "near k = (0.5, 0, −0.46)", "valence_spin_splitting_meV": 0, "valence_spin_splitting_coefficient_α_eV_Å": 0, "conduction_spin_splitting_meV": 0, "conduction_spin_splitting_coefficient_α_eV_Å": 0}, "structure": {"cell": {"a": 4.877, "b": 8.441, "c": 5.483, "beta": 107.16}, "sites": [["Y", "2a", 0, 0, 0], ["Co", "2d", 0, 0.5, 0.5], ["Co", "4h", 0, 0.1685, 0.5], ["O", "4i", 0.2269, 0, 0.6914], ["O", "8j", 0.2325, 0.335, 0.6935]], "relaxed_in": "r²SCAN+U (U = 2.3 eV on Co)", "starting_structure": "a guess, made by putting other elements into another crystal's structure, and relaxing or resizing it with learned potentials"}, "ground_state": {"method": "r²SCAN+U", "program": "dft", "energy_above_hull_meV_per_atom": 20, "magnetic_order": "none"}, "notes_on_the_results": {"notes": ["Without the coupling, neither edge is a threefold level that lies clear of the other bands, so no split-off energy is given."]}, "run_times": {"this_property": ["r²SCAN single point, 2 runs (10 atoms): 8 s (100 k-points) and 13 s (360 k-points) on 4 vCPUs (AMD EPYC).", "r²SCAN single point with band energies, 3 runs (10 atoms, 100 k-points): from 14 s (bands at 65 k-points) to 20 s (bands at 154 k-points) on 4 vCPUs (AMD EPYC), summing to 50 s.", "r²SCAN+SOC single point with band energies (10 atoms, 100 k-points, with a search for the band edges over many further k-points): 12 s on 16 vCPUs (AMD EPYC).", "Together these used 7.9 vCPU-minutes."]}}